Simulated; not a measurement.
{"formula": "Ba3LuRuIrO9", "space_group": "P6_3mc", "property": "relaxed structure and formation energy", "method": {"name": "r²SCAN", "program": "dft", "known_error": "On oxides and halides in our tests, it missed measured formation enthalpies by 0.07 eV per atom and volumes by 1% on average. Its competing phases and elements may have used any of our builds. Put on one zero, their energies agreed within 0.13 meV per atom in nine of ten, but about one magnetic run in fifty ended in another state."}, "notes": ["A learned potential took the relaxation's first steps, and DFT finished it. No distortion of lower symmetry was looked for, except any that an order of spins or orbitals brings, so the crystal may be unstable against one.", "The values with spin–orbit coupling rest on a further run, with no atom moved and the spins started along c. All the others leave it out.", "The hull is built from a list of measured and predicted phases of these elements, in the same method. Most of those were relaxed by a learned potential and then loosely by DFT, which in a few left the potential's cell as it was.", "In our tests the cohesive energies of 22 transition metals missed by 0.4 eV per atom on average, and a compound carries its elements' errors in proportion.", "A label such as Ba1 counts that element's sites, in the structure's order.", "Our list of phases has no other structure of this formula, so none was compared.", "The relaxed crystal is itself among the listed phases, one from the Materials Project.", "Its gap is called direct or indirect in the zone of the magnetic cell, which is twice as large as the crystal's primitive cell and folds its bands.", "The magnetic orders were compared without spin–orbit coupling, which is strong on Ru, and can change which is lowest.", "r²SCAN can choose the wrong magnetic order, or give one to a crystal that really has none."], "caution": "Some of these results are doubtful; see the notes after them.", "structure": {"cell": {"a": 5.856, "c": 14.414}, "sites": [["Ba", "2a", 0, 0, 0], ["Ba", "2b", "1/3", "2/3", 0.1552], ["Ba", "2b", "1/3", "2/3", 0.8394], ["Lu", "2a", 0, 0, 0.2485], ["Ru", "2b", "1/3", "2/3", 0.4123], ["Ir", "2b", "1/3", "2/3", 0.5859], ["O", "6c", 0.1755, 0.8245, 0.3376], ["O", "6c", 0.1749, 0.8251, 0.6655], ["O", "6c", 0.49, 0.51, 0.4977]], "relaxed_in": "r²SCAN", "before_relaxation": {"source": "a calculated one from the Materials Project", "space_group": "P6_3mc", "cell": {"a": 5.913, "c": 14.57}, "sites": [["Ba", "2a", 0, 0, 0], ["Ba", "2b", "1/3", "2/3", 0.1566], ["Ba", "2b", "1/3", "2/3", 0.8415], ["Lu", "2a", 0, 0, 0.2488], ["Ru", "2b", "1/3", "2/3", 0.4118], ["Ir", "2b", "1/3", "2/3", 0.5865], ["O", "6c", 0.1741, 0.8259, 0.3367], ["O", "6c", 0.1738, 0.8262, 0.6651], ["O", "6c", 0.4898, 0.5102, 0.4991]]}}, "values": {"formation_energy_eV_per_atom": -2.45, "energy_above_hull_meV_per_atom": 2, "cohesive_energy_eV_per_atom": 5.74, "band_gap_eV": 0.27, "gap_is_direct": true, "least_direct_gap_eV": 0.27, "density_g_per_cm3": 7.95, "volume_Å3_per_atom": 14.27, "magnetic_order": "antiferromagnetic", "kind_of_order_is_decided_in_this_method": true, "net_moment_μB_per_formula_unit": 0.0, "formation_energy_with_spin_orbit_eV_per_atom": -2.459, "band_gap_with_spin_orbit_eV": 0.25, "dimensions_of_bonding": 3, "is_polar": true, "nearest_neighbours_Å": {"Ru–O": 1.93, "Ir–O": 1.97, "Lu–O": 2.14, "Ba–O": 2.89}, "neighbours": {"Ba1, Ba2 and Ba3": "12 O at 2.89 to 3.08 Å", "Lu": "6 O (3 at 2.14 and 3 at 2.19 Å) [LuO₆ octahedron]", "Ru": "6 O (3 at 1.93 and 3 at 2.01 Å) and 1 Ir at 2.50 Å [RuO₆ octahedron]", "Ir": "6 O (3 at 1.97 and 3 at 2.04 Å) and 1 Ru at 2.50 Å [IrO₆ octahedron, angles 85 to 93°]", "O1": "1 Ru at 1.93 Å, 1 Lu at 2.19 Å and 4 Ba (2 at 2.93, 1 at 2.94 and 1 at 3.08 Å)", "O2": "1 Ir at 1.97 Å, 1 Lu at 2.14 Å and 4 Ba (2 at 2.93, 1 at 2.97 and 1 at 2.98 Å)", "O3": "1 Ru at 2.01 Å, 1 Ir at 2.04 Å (Ru–O–Ir 76°) and 4 Ba (1 at 2.89, 1 at 2.90 and 2 at 2.93 Å)"}, "shortest_distances_of_other_pairs_Å": {"Ba–Ir": 3.53, "Ba–Ru": 3.54, "Ba–Lu": 3.58}, "lowest_mixture_of_other_formulas": [{"formula": "Ba4LuIr3O12", "space_group": "C2/m", "share_of_atoms": 0.444, "formation_energy_eV_per_atom": -2.24, "structure_is_by_analogy": true}, {"formula": "Ba3LuRu2O9", "space_group": "P6_3/mmc", "share_of_atoms": 0.333, "formation_energy_eV_per_atom": -2.526, "structure_is_from": "the Materials Project"}, {"formula": "Ba2LuRuO6", "space_group": "Fm-3m", "share_of_atoms": 0.222, "formation_energy_eV_per_atom": -2.761, "structure_is_from": "the Materials Project"}], "energy_above_that_mixture_meV_per_atom": 2}, "notes_on_the_results": {"notes": ["Through its 12 O, Ba1 shares faces with 6 Ba, 2 Lu, 3 Ru and 3 Ir, and corners with 12 Ba. Through its 12 O, Ba2 shares faces with 7 Ba, 3 Lu, 1 Ru and 3 Ir, and corners with 9 Ba and 3 Ru. Through its 12 O, Ba3 shares faces with 7 Ba, 3 Lu, 3 Ru and 1 Ir, and corners with 9 Ba and 3 Ir. Through its 6 O, Lu shares faces with 8 Ba, and corners with 3 Ru and 3 Ir. Through its 6 O, Ru shares faces with 7 Ba and 1 Ir, and corners with 3 Ba and 3 Lu. Through its 6 O, Ir shares faces with 7 Ba and 1 Ru, and corners with 3 Ba and 3 Lu.", "The formation energy is relative to bcc Ba, hcp Lu (ferromagnetic in r²SCAN, unlike the real metal; the moments lower that metal by about 25 meV per Lu atom), hcp Ru, fcc Ir and O₂ molecules.", "Spin–orbit coupling changes the gap by at most a third, and on average narrows the direct gaps by under a third of the least one, so the bands are taken not to be inverted by it. Its band edges weren't searched for again with spin–orbit coupling, so its gap with that may be too wide.", "Without a U, the gap in r²SCAN of a compound with moments on an open d shell can be several times too narrow."]}, "run_times": {"relaxation_and_ground_state": ["The learned potential PET-MAD, first guess at the structure, which DFT may not use (30 atoms): 13 s on 4 vCPUs (Intel Xeon).", "r²SCAN single point, 3 runs (30 atoms): from 46 s (50 k-points, light settings) to 90 s (50 k-points, spin-polarised, light settings) on 4 vCPUs (Intel Xeon), summing to 3.1 min.", "r²SCAN single point, 10 runs (spin-polarised): from 14 s (30 atoms, 50 k-points, light settings) to 2.5 min (60 atoms, 72 k-points) on 16 vCPUs (Intel Xeon), summing to 9.7 min.", "r²SCAN relaxation (30 atoms, 147 k-points, spin-polarised, 7 steps): 73 s on 16 vCPUs (Intel Xeon).", "r²SCAN single point with band energies, 4 runs (60 atoms, spin-polarised): from 80 s (16 k-points, bands at 10 k-points) to 6.7 min (72 k-points, bands at 66 k-points) on 16 vCPUs (Intel Xeon), summing to 13 min.", "r²SCAN+SOC single point with band energies (60 atoms, 16 k-points, bands at 10 k-points): 5.3 min on 16 vCPUs (Intel Xeon).", "Together these used 8.0 vCPU-hours."]}}